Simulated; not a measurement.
{"formula": "CaPd6Sb", "space_group": "P4/mmm", "property": "Mössbauer parameters", "of": {"nucleus": "121Sb"}, "method": {"name": "r²SCAN", "program": "dft", "known_error": "In our tests its isomer shifts missed 16 measured ones by 0.5 mm/s on average, and its quadrupole couplings missed 83 measured ones of various elements, three of them Sb's, by 10% in the median."}, "notes": ["The parameters are for atoms at rest. Velocities are for the γ ray of 37.13 keV. The coupling is eQVzz, for the ground level's tabulated quadrupole moment Q of −543 mb (Stone, IAEA, INDC(NDS)-0833, 2021).", "The isomer shift is against InSb, from the density at the nucleus by a straight line that is fitted to the measured shifts of 16 sites. In our tests that line put InSb itself at +0.47 mm/s, and not at zero. How well it ranks similar crystals hasn't been tested.", "Spin–orbit coupling is left out, which can move the gradients at and beside Sb. In our tests it moved some heavy elements' by next to nothing, and Bi's in Bi₂Se₃ by over half."], "values": {"sites": {"Sb": {"isomer_shift_mm_per_s": 0.41, "quadrupole_coupling_mm_per_s": 1.29, "Vzz_1e21_V_per_m2": -2.94, "asymmetry": 0, "Vzz_axis": "along c"}}}, "structure": {"cell": {"a": 4.083, "c": 7.987}, "sites": [["Ca", "1a", 0, 0, 0], ["Pd", "1c", 0.5, 0.5, 0], ["Pd", "1d", 0.5, 0.5, 0.5], ["Pd", "4i", 0, 0.5, 0.2628], ["Sb", "1b", 0, 0, 0.5]], "relaxed_in": "r²SCAN", "starting_structure": "a calculated one from the Alexandria database"}, "ground_state": {"method": "r²SCAN", "program": "dft", "energy_above_hull_meV_per_atom": 35, "magnetic_order": "none"}, "notes_on_the_results": {"notes": ["By Löwdin's projections, Sb's valence shell holds 1.62 s and 3.03 p electrons, of which the p orbital along the axis of Vzz holds 1.03 electrons, and the two across it 1.00 each on average. These counts move charge from anions to cations, so they compare only between sites with like neighbours, and to about 0.03 electron. In our tests an imbalance of under 0.2 electron followed the gradient poorly. In a few test crystals an s electron was worth about −19 mm/s of shift, and a p electron +1."]}, "run_times": {"this_property": ["r²SCAN single point with electric field gradients (8 atoms, 2,800 k-points): 15 s on 16 vCPUs (AMD EPYC).", "r²SCAN single point with electric field gradients (8 atoms, 1,440 k-points): 19 s on 4 vCPUs (AMD EPYC).", "r²SCAN single point (8 atoms, 648 k-points): 17 s on 4 vCPUs (AMD EPYC).", "Together these used 6.4 vCPU-minutes."]}}